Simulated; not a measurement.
{"formula": "Na2InSnCl5", "space_group": "Cmc2_1", "property": "Mössbauer parameters", "of": {"nucleus": "119Sn"}, "method": {"name": "r²SCAN+rVV10", "program": "dft", "known_error": "In our tests its isomer shifts missed 27 measured ones by 0.12 mm/s on average, and its splittings were typically a quarter off, and too large for tin(II)."}, "notes": ["The parameters are for atoms at rest. Velocities are for the γ ray of 23.87 keV. The splitting has the sign of eQVzz, for the excited level's tabulated quadrupole moment Q of −132 mb (Stone, IAEA, INDC(NDS)-0833, 2021).", "The isomer shift is against CaSnO₃ or SnO₂, from the density at the nucleus by a straight line that is fitted to the measured shifts of 27 sites. How well it ranks similar crystals hasn't been tested.", "Spin–orbit coupling is left out, which can move the gradients at and beside In and Sn. In our tests it moved some heavy elements' by next to nothing, and Bi's in Bi₂Se₃ by over half.", "The remaining notes are on the crystal's structure and ground state.", "The gap of a halide in r²SCAN+rVV10 is typically 25 to 35% too narrow, by our tests."], "caution": "The crystal's structure or ground state is in some doubt; see the notes after the results.", "structure": {"cell": {"a": 4.016, "b": 19.601, "c": 12.656}, "sites": [["Na", "4a", 0, 0.0254, 0], ["Na", "4a", 0, 0.0975, 0.3126], ["In", "4a", 0, 0.3847, 0.2116], ["Sn", "4a", 0, 0.2907, 0.5556], ["Cl", "4a", 0, 0.119, 0.5384], ["Cl", "4a", 0, 0.1608, 0.9203], ["Cl", "4a", 0, 0.2237, 0.2153], ["Cl", "4a", 0, 0.4151, 0.6272], ["Cl", "4a", 0, 0.4906, 0.8672]], "relaxed_in": "r²SCAN+rVV10", "starting_structure": "a calculated one from the Alexandria database"}, "values": {"sites": {"Sn": {"isomer_shift_mm_per_s": 4.08, "quadrupole_splitting_mm_per_s": 0.63, "Vzz_1e21_V_per_m2": -7.54, "asymmetry": 0.21, "Vzz_axis": "towards a neighbouring Cl"}}}, "ground_state": {"method": "r²SCAN+rVV10", "program": "dft", "energy_above_hull_meV_per_atom": 104, "magnetic_order": "none"}, "notes_on_the_results": {"notes": ["By Löwdin's projections, Sn's valence shell holds 1.91 s and 1.36 p electrons, of which the p orbital along the axis of Vzz holds 0.50 electrons, and the two across it 0.43 each on average. These counts move charge from anions to cations, so they compare only between sites with like neighbours, and to about 0.03 electron. In our tests an imbalance of under 0.2 electron followed the gradient poorly. In a few test crystals an s electron was worth about +3.6 mm/s of shift, and a p electron −0.4.", "The remaining notes are on the crystal's structure and ground state.", "The crystal's relaxation moved far from the starting structure.", "Started from a learned potential's guess instead, DFT relaxes the crystal into another form, with space group Cmc2_1 and 26.50 Å³ per atom, which is 38 meV per atom lower, and which the energy above the hull doesn't count."]}, "run_times": {"this_property": ["r²SCAN+rVV10 single point with electric field gradients (18 atoms, 80 k-points): 27 s on 16 vCPUs (Intel Xeon).", "r²SCAN+rVV10 single point (18 atoms, 80 k-points): 28 s on 16 vCPUs (Intel Xeon).", "Together these used 15 vCPU-minutes."]}}